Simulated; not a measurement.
{"material": "amorphous SiO₂/largely crystalline HfO₂ with an oxide layer of 75% Mo and 25% Ge", "family": "dipole layers between amorphous silica and largely crystalline hafnia", "design": {"dopant": "Ge", "codopant": "Mo", "share": 75}, "added_cations_1e14_per_cm2": {"Ge": 1.81, "Mo": 5.44}, "method": "Learned potentials made this structure. NEP89 quenched the two films, and PET-MAD relaxed them, and then, with every mass set to 25 u, melted the middle of the stack at 5000 K, held it at 3200 K for 4.5 ps, cooled it to 1400 K in 9 ps and then to 100 K, and relaxed it. r²SCAN at 500 eV (PAW, Γ point, dipole correction) then relaxed it for up to 12 steps, towards 0.12 eV/Å. Atoms tagged 0 stayed where the potentials put them, and those tagged 2 moved as one body. The undoped stacks' and crystalline oxides' values were calculated beforehand in the DFT code, with the same PAW files. A threshold shift is the vacuum step of a blank, which is the same stack with a layer of HfO₂, less this stack's.", "check_against_measurements": "This method missed its check: for six elements, differences between mean shifts were 0.32 V off, where 0.25 was allowed and predicting no change gives 0.44. That supports a large change's direction, and not its size. The other quantities are unchecked. No measured shift was compared for Ge. No measured shift was compared for Mo.", "limits": "There is no silicon channel, gate metal or fixed charge, and the layer was put at the interface by hand. The potentials have no explicit long-range electrostatics. PET-MAD's energies favour large dipoles more than r²SCAN's do, so it probably exaggerates differences between layers. The slab's free faces can set its gap. The melt's height is fixed by an assumed volume for each oxide, which the added thickness mostly repeats.", "note": "This is one small glass. Its step scatters from glass to glass by 0.6 to 1.2 V, depending on the layer, so only the mean of many is a prediction. A state's shares are as the DFT code divides it among the atoms, and another division would give other shares.", "zero_of_the_shifts": "The blank only adds HfO₂ to HfO₂, which should shift nothing, yet its vacuum step lies 0.26 ± 0.05 V from that of the stack with no layer, for an unknown cause. So the zero of these shifts is unsure by about that much, and those from the blank were mostly more negative than the measured ones. This layer's mean shift is negative from the blank and positive from the stack with no layer, so the calculation doesn't show which way it moves a threshold.", "threshold_shift_of_all_cells_V": {"mean": -0.179, "standard_error": 0.084, "cells": 123, "mean_from_the_stack_with_no_layer": 0.086}, "left_out_of_the_mean_because": "the gap was under 0.2 eV", "r2SCAN": {"vacuum_step_hafnia_less_silica_eV": -0.017, "slab_gap_eV": 0.008, "highest_filled_state_shares": {"O": 0.89, "Si": 0.0, "Hf": 0.04, "Mo": 0.01, "Ge": 0.06}, "lowest_empty_state_shares": {"O": 0.6, "Si": 0.02, "Hf": 0.01, "Mo": 0.03, "Ge": 0.34}, "threshold_shift_V": -1.982, "largest_force_left_eV_per_angstrom": 2.706, "dopants": {"Ge": {"effective_coordination_number": 3.35, "oxygen_bond_angstrom": 1.794, "share_of_its_oxygens_on_Si": 0.29, "share_of_its_oxygens_on_Hf": 0.29}, "Mo": {"effective_coordination_number": 4.03, "oxygen_bond_angstrom": 1.786, "share_of_its_oxygens_on_Si": 0.0, "share_of_its_oxygens_on_Hf": 0.65}}, "Si_O_Si_bridges": 47, "oxygens_on_one_Si": 2, "O_O_bonds": 0}, "structure_from_the_learned_potentials": {"cell_angstrom": [10.5, 10.5, 30.0], "elements": "O O O O Si O O Si O O O Si O O Si O O Si O O O O O O O O O O Si O Si O Si O O Si O Si O O O O Si O Si O O Si O O Si Si Si O O Si O O O O O Si Si O Si Si O Si Si Si O O O O O O O O O O O Hf Hf O Hf Hf O O O O O O O O O O O O O Hf O Hf O Hf O O O Hf O O O O Hf O O O O O Hf O Hf O Hf Hf Hf Hf Hf Hf Hf Hf O O O Hf Hf O O Hf O O O Hf O Hf O O O O O Mo O O O Mo Mo Mo O O O Ge O Mo Mo O O O Ge O O O O O O O", "tags": "101111010100111100110011010010011000100010010101010101110000000101001001112111112221212111222121222222121211122211112212112111112122122222221112111111111111111111111111111111", "positions_angstrom": [[1.271, 1.945, 9.637], [8.316, 8.392, 5.188], [4.807, 3.916, 11.416], [1.506, 6.255, 17.192], [1.514, 2.883, 10.952], [8.866, 4.844, 11.948], [6.318, 6.711, 5.01], [4.382, 2.332, 11.318], [1.421, 1.264, 5.264], [6.691, 0.751, 9.848], [6.534, 1.057, 5.688], [5.37, 5.598, 5.701], [4.404, 6.799, 11.128], [4.457, 5.073, 9.219], [8.654, 9.001, 11.24], [0.126, 2.806, 11.818], [9.181, 1.003, 5.33], [1.27, 0.757, 8.56], [7.811, 10.21, 11.936], [8.038, 2.312, 11.567], [0.269, 9.429, 5.464], [5.67, 9.144, 5.496], [8.266, 7.534, 11.858], [3.42, 7.494, 8.849], [2.613, 5.385, 7.304], [6.65, 5.639, 10.805], [7.86, 4.992, 7.866], [8.038, 2.604, 7.046], [5.069, 5.346, 10.69], [3.978, 0.631, 5.464], [2.709, 4.539, 5.92], [8.998, 6.202, 9.748], [3.838, 8.115, 10.315], [3.137, 3.019, 6.218], [5.168, 0.045, 7.762], [8.206, 8.943, 8.089], [1.142, 9.793, 9.246], [0.126, 0.5, 5.847], [1.202, 4.577, 5.328], [2.591, 0.856, 7.634], [2.812, 2.322, 11.781], [9.595, 8.329, 7.51], [6.825, 8.054, 5.771], [7.372, 5.431, 17.357], [2.78, 1.459, 6.133], [4.294, 1.554, 9.856], [8.992, 4.563, 5.526], [8.159, 6.085, 11.136], [10.44, 6.802, 5.536], [5.588, 1.492, 12.081], [10.389, 5.257, 6.009], [1.065, 8.727, 10.477], [3.793, 6.082, 8.145], [4.868, 9.353, 10.071], [9.346, 3.639, 9.665], [7.036, 1.058, 11.414], [3.939, 5.173, 5.033], [8.042, 10.459, 7.523], [7.034, 8.044, 7.4], [0.086, 0.824, 7.459], [4.993, 6.322, 7.102], [9.786, 8.22, 5.894], [7.77, 4.099, 6.516], [8.22, 8.942, 9.675], [9.235, 4.966, 8.735], [5.21, 0.29, 9.355], [6.305, 4.276, 5.858], [5.329, 0.082, 6.139], [9.203, 3.376, 11.283], [7.97, 1.132, 6.411], [10.423, 5.112, 7.643], [2.581, 8.785, 11.107], [6.889, 3.394, 20.307], [3.913, 0.678, 17.072], [5.796, 7.041, 24.936], [10.052, 7.121, 21.31], [4.345, 2.254, 18.913], [7.332, 5.872, 19.845], [1.596, 0.134, 20.32], [2.111, 3.424, 17.154], [8.559, 1.79, 23.174], [1.839, 8.787, 24.562], [4.425, 0.038, 23.463], [0.982, 0.737, 17.509], [9.672, 3.54, 23.463], [8.134, 4.022, 18.807], [5.837, 5.284, 22.98], [8.696, 0.187, 17.613], [9.833, 10.457, 21.341], [0.461, 4.519, 15.121], [8.238, 7.036, 24.989], [2.986, 0.038, 24.987], [3.31, 5.288, 23.175], [5.668, 8.161, 19.017], [0.545, 7.04, 24.934], [6.168, 0.453, 16.19], [5.796, 3.537, 24.938], [0.588, 8.786, 22.977], [2.986, 3.537, 24.99], [1.838, 5.287, 24.562], [8.237, 0.037, 24.987], [7.091, 8.786, 24.564], [5.521, 5.739, 15.082], [1.839, 1.785, 24.563], [9.228, 7.277, 17.337], [0.587, 5.288, 22.976], [0.65, 8.434, 18.848], [7.453, 7.339, 18.504], [4.789, 6.914, 21.352], [3.309, 1.789, 23.174], [8.561, 8.787, 23.173], [8.558, 5.289, 23.172], [4.227, 8.692, 20.555], [6.919, 2.757, 17.67], [4.533, 3.483, 21.358], [4.531, 0.085, 21.281], [8.237, 3.539, 24.99], [5.837, 1.78, 22.981], [2.553, 0.844, 18.632], [0.586, 1.779, 22.978], [0.288, 1.708, 20.801], [0.729, 8.873, 16.044], [7.089, 1.786, 24.565], [0.652, 8.853, 20.86], [5.636, 5.163, 20.733], [0.304, 5.328, 20.793], [5.574, 1.817, 20.705], [3.018, 4.028, 18.9], [4.424, 3.539, 23.467], [5.086, 9.472, 17.437], [2.986, 7.037, 24.988], [5.837, 8.785, 22.98], [3.554, 9.523, 18.827], [9.675, 0.038, 23.461], [7.089, 5.287, 24.565], [3.309, 8.788, 23.173], [0.546, 3.54, 24.932], [4.424, 7.04, 23.464], [5.796, 0.039, 24.936], [0.545, 0.038, 24.934], [8.095, 6.866, 14.767], [10.084, 0.099, 16.197], [0.932, 7.124, 10.208], [9.675, 7.038, 23.461], [9.186, 1.79, 19.512], [4.688, 5.051, 19.026], [9.766, 5.07, 19.179], [2.083, 5.249, 20.078], [9.604, 3.387, 17.245], [8.057, 0.226, 19.401], [3.477, 9.941, 13.771], [10.27, 9.216, 11.365], [4.901, 3.005, 15.845], [4.21, 8.521, 14.331], [5.472, 1.908, 16.986], [0.473, 7.609, 17.302], [1.827, 2.532, 19.726], [8.33, 8.937, 19.557], [3.411, 7.213, 13.603], [1.273, 5.928, 11.576], [7.313, 0.734, 20.972], [7.142, 5.438, 15.479], [0.518, 3.244, 16.218], [6.287, 0.398, 18.822], [0.148, 1.755, 15.199], [6.085, 8.653, 14.025], [7.48, 8.523, 15.086], [8.748, 9.654, 14.967], [10.054, 3.54, 21.399], [6.782, 8.309, 16.728], [2.413, 8.07, 20.874], [4.008, 8.416, 16.149], [1.704, 4.457, 10.548], [7.645, 3.995, 14.755]]}, "structure_after_r2SCAN": {"cell_angstrom": [10.5, 10.5, 30.0], "elements": "O O O O Si O O Si O O O Si O O Si O O Si O O O O O O O O O O Si O Si O Si O O Si O Si O O O O Si O Si O O Si O O Si Si Si O O Si O O O O O Si Si O Si Si O Si Si Si O O O O O O O O O O O Hf Hf O Hf Hf O O O O O O O O O O O O O Hf O Hf O Hf O O O Hf O O O O Hf O O O O O Hf O Hf O Hf Hf Hf Hf Hf Hf Hf Hf O O O Hf Hf O O Hf O O O Hf O Hf O O O O O Mo O O O Mo Mo Mo O O O Ge O Mo Mo O O O Ge O O O O O O O", "tags": "101111010100111100110011010010011000100010010101010101110000000101001001112111112221212111222121222222121211122211112212112111112122122222221112111111111111111111111111111111", "positions_angstrom": [[1.277, 1.951, 9.646], [8.316, 8.392, 5.188], [4.801, 3.934, 11.432], [-0.444, 4.635, 17.726], [1.51, 2.842, 10.984], [8.848, 4.803, 11.965], [6.318, 6.711, 5.01], [4.399, 2.348, 11.306], [1.421, 1.264, 5.264], [6.696, 0.727, 9.851], [6.534, 1.057, 5.688], [5.37, 5.598, 5.701], [4.44, 6.839, 11.145], [4.439, 5.085, 9.242], [8.629, 8.973, 11.259], [0.12, 2.774, 11.825], [9.181, 1.003, 5.33], [1.27, 0.757, 8.56], [7.774, 10.173, 11.959], [8.041, 2.275, 11.555], [0.269, 9.429, 5.464], [5.67, 9.144, 5.496], [8.261, 7.503, 11.882], [3.406, 7.49, 8.863], [2.613, 5.385, 7.304], [6.654, 5.624, 10.793], [7.86, 4.992, 7.866], [8.038, 2.604, 7.046], [5.068, 5.364, 10.7], [3.978, 0.631, 5.464], [2.709, 4.539, 5.92], [9.027, 6.186, 9.779], [3.844, 8.127, 10.309], [3.137, 3.019, 6.218], [5.168, 0.045, 7.762], [8.206, 8.943, 8.089], [1.148, 9.804, 9.287], [0.126, 0.5, 5.847], [1.202, 4.577, 5.328], [2.591, 0.856, 7.634], [2.825, 2.312, 11.781], [9.595, 8.329, 7.51], [6.825, 8.054, 5.771], [5.276, 4.053, 17.754], [2.78, 1.459, 6.133], [4.319, 1.594, 9.836], [8.992, 4.563, 5.526], [8.158, 6.061, 11.15], [10.44, 6.802, 5.536], [5.579, 1.482, 12.074], [10.389, 5.257, 6.009], [1.069, 8.759, 10.53], [3.793, 6.082, 8.145], [4.839, 9.383, 10.066], [9.35, 3.634, 9.668], [7.025, 1.027, 11.417], [3.939, 5.173, 5.033], [8.042, 10.459, 7.523], [7.034, 8.044, 7.4], [0.086, 0.824, 7.459], [4.993, 6.322, 7.102], [9.786, 8.22, 5.894], [7.77, 4.099, 6.516], [8.229, 8.921, 9.687], [9.235, 4.966, 8.735], [5.213, 0.306, 9.343], [6.305, 4.276, 5.858], [5.329, 0.082, 6.139], [9.197, 3.344, 11.273], [7.97, 1.132, 6.411], [10.423, 5.112, 7.643], [2.583, 8.769, 11.13], [4.921, 1.977, 20.697], [1.897, -0.788, 17.535], [3.944, 5.551, 25.47], [8.16, 5.655, 21.865], [2.382, 0.87, 19.301], [5.293, 4.472, 20.236], [-0.28, -1.364, 20.848], [-0.068, 1.974, 17.502], [6.706, 0.299, 23.707], [-0.014, 7.296, 25.096], [2.572, -1.453, 23.997], [-1.016, -0.96, 18.096], [7.82, 2.049, 23.996], [6.104, 2.699, 19.179], [3.984, 3.794, 23.514], [6.688, -1.29, 17.964], [7.976, 8.965, 21.897], [-1.576, 3.124, 15.327], [6.386, 5.545, 25.522], [1.134, -1.453, 25.52], [1.457, 3.798, 23.708], [3.756, 6.767, 19.405], [-1.307, 5.549, 25.468], [4.059, -0.89, 16.605], [3.944, 2.047, 25.471], [-1.264, 7.295, 23.511], [1.134, 2.047, 25.524], [-0.014, 3.797, 25.096], [6.385, -1.454, 25.52], [5.238, 7.296, 25.097], [3.401, 4.601, 15.526], [-0.014, 0.295, 25.096], [7.271, 5.773, 17.75], [-1.266, 3.798, 23.51], [-1.288, 6.762, 19.432], [5.518, 5.937, 18.91], [2.882, 5.472, 21.872], [1.457, 0.298, 23.707], [6.708, 7.296, 23.707], [6.706, 3.798, 23.706], [2.432, 7.26, 20.982], [4.954, 1.313, 18.117], [2.682, 1.977, 21.913], [2.665, -1.379, 21.778], [6.385, 2.048, 25.524], [3.984, 0.289, 23.514], [0.571, -0.673, 19.124], [-1.266, 0.288, 23.512], [-1.635, 0.222, 21.292], [-1.162, 7.299, 16.627], [5.237, 0.295, 25.098], [-1.268, 7.389, 21.409], [3.66, 3.679, 21.224], [-1.673, 3.834, 21.325], [3.689, 0.351, 21.194], [0.912, 2.615, 19.216], [2.571, 2.048, 24.0], [3.114, 8.063, 17.783], [1.134, 5.546, 25.521], [3.985, 7.295, 23.514], [1.634, 8.035, 19.264], [7.822, -1.452, 23.995], [5.237, 3.797, 25.098], [1.457, 7.297, 23.707], [-1.306, 2.049, 25.466], [2.572, 5.549, 23.997], [3.944, -1.452, 25.47], [-1.307, -1.453, 25.468], [6.076, 5.382, 15.122], [8.176, -1.405, 16.693], [0.953, 7.118, 10.266], [7.822, 5.548, 23.995], [7.341, 0.228, 19.937], [2.594, 3.622, 19.574], [7.766, 3.625, 19.714], [0.056, 3.766, 20.515], [7.46, 2.265, 17.538], [6.108, -1.201, 19.751], [1.791, 8.624, 14.015], [10.254, 9.191, 11.397], [2.767, 1.746, 16.532], [2.463, 7.159, 14.512], [3.433, 0.553, 17.527], [-1.459, 6.024, 17.842], [-0.131, 1.062, 20.137], [6.409, 7.524, 19.986], [1.903, 5.917, 13.355], [1.08, 5.882, 11.554], [5.436, -0.69, 21.369], [4.984, 4.073, 15.878], [-1.618, 1.958, 16.542], [4.293, -1.028, 19.24], [-1.925, 0.333, 15.747], [4.303, 7.37, 14.334], [5.641, 7.079, 15.486], [6.958, 8.13, 15.339], [8.152, 2.022, 21.924], [4.864, 6.926, 17.092], [0.594, 6.65, 21.295], [2.137, 7.057, 16.28], [1.688, 4.466, 10.629], [5.304, 2.609, 15.105]]}, "run_times": ["melt and quench of 2 cells with the learned potential PET-MAD, 64 runs (174 atoms): 3,781 to 7,024 s each on 4 vCPUs (AMD EPYC, Intel Xeon).", "r²SCAN relaxation, 128 runs (174 atoms): 132 to 1,080 s each on 16 vCPUs (AMD EPYC, Intel Xeon).", "HSE06 single point, 3 runs (174 atoms): 662 to 1,084 s each on 16 vCPUs (AMD EPYC, Intel Xeon)."]}